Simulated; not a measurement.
{"material": "amorphous SiO₂/largely crystalline HfO₂ with an oxide layer of 75% Pa and 25% Ga", "family": "dipole layers between amorphous silica and largely crystalline hafnia", "design": {"dopant": "Pa", "codopant": "Ga", "share": 25}, "added_cations_1e14_per_cm2": {"Ga": 1.81, "Pa": 5.44}, "method": "Learned potentials made this structure. NEP89 quenched the two films, and PET-MAD relaxed them, and then, with every mass set to 25 u, melted the middle of the stack at 5000 K, held it at 3200 K for 4.5 ps, cooled it to 1400 K in 9 ps and then to 100 K, and relaxed it. r²SCAN at 500 eV (PAW, Γ point, dipole correction) then relaxed it for up to 12 steps, towards 0.12 eV/Å. Atoms tagged 0 stayed where the potentials put them, and those tagged 2 moved as one body. The undoped stacks' and crystalline oxides' values were calculated beforehand in the DFT code, with the same PAW files. A threshold shift is the vacuum step of a blank, which is the same stack with a layer of HfO₂, less this stack's.", "check_against_measurements": "This method missed its check: for six elements, differences between mean shifts were 0.32 V off, where 0.25 was allowed and predicting no change gives 0.44. That supports a large change's direction, and not its size. The other quantities are unchecked. No measured shift was compared for Ga. No measured shift was compared for Pa.", "limits": "There is no silicon channel, gate metal or fixed charge, and the layer was put at the interface by hand. The potentials have no explicit long-range electrostatics. PET-MAD's energies favour large dipoles more than r²SCAN's do, so it probably exaggerates differences between layers. The slab's free faces can set its gap. The melt's height is fixed by an assumed volume for each oxide, which the added thickness mostly repeats.", "note": "This is one small glass. Its step scatters from glass to glass by 0.6 to 1.2 V, depending on the layer, so only the mean of many is a prediction. A state's shares are as the DFT code divides it among the atoms, and another division would give other shares.", "zero_of_the_shifts": "The blank only adds HfO₂ to HfO₂, which should shift nothing, yet its vacuum step lies 0.26 ± 0.05 V from that of the stack with no layer, for an unknown cause. So the zero of these shifts is unsure by about that much, and those from the blank were mostly more negative than the measured ones. This layer's mean shift is negative from the blank and positive from the stack with no layer, so the calculation doesn't show which way it moves a threshold.", "threshold_shift_of_all_cells_V": {"mean": -0.136, "standard_error": 0.065, "cells": 128, "mean_from_the_stack_with_no_layer": 0.129}, "r2SCAN": {"vacuum_step_hafnia_less_silica_eV": -2.148, "slab_gap_eV": 2.784, "highest_filled_state_shares": {"O": 0.93, "Si": 0.0, "Hf": 0.05, "Pa": 0.02, "Ga": 0.0}, "lowest_empty_state_shares": {"O": 0.15, "Si": 0.0, "Hf": 0.03, "Pa": 0.82, "Ga": 0.0}, "threshold_shift_V": 0.468, "largest_force_left_eV_per_angstrom": 0.106, "dopants": {"Ga": {"effective_coordination_number": 3.98, "oxygen_bond_angstrom": 1.863, "share_of_its_oxygens_on_Si": 0.62, "share_of_its_oxygens_on_Hf": 0.5}, "Pa": {"effective_coordination_number": 5.49, "oxygen_bond_angstrom": 2.181, "share_of_its_oxygens_on_Si": 0.41, "share_of_its_oxygens_on_Hf": 0.5}}, "Si_O_Si_bridges": 37, "oxygens_on_one_Si": 22, "O_O_bonds": 0}, "structure_from_the_learned_potentials": {"cell_angstrom": [10.5, 10.5, 30.0], "elements": "O O Si O O Si O Si Si O O O Si O O O O O O O O O O Si O O O O O Si Si O Si Si O O O O Si O O O O Si Si O Si Si Si O O Si Si O Si O O O Si O O O Si O Si O O Si O O O Si O O Hf O O O Hf O Hf O O O O O O Hf O O Hf O O O O O Hf O Hf O Hf O Hf O Hf Hf O Hf Hf Hf O Hf O O Hf O O Hf O Hf O Hf O O O O O O O O Hf Hf O Hf O O O O Hf O Hf O O O O O O O O O O O O Pa Ga Pa O Pa O O Ga O O Pa O Pa O O Pa O", "tags": "10111001000001111011110001100110010111100010001010000010110100100001101012122121121112211211112112221122221222212121212211221221111211122221121211111111111111111111111111", "positions_angstrom": [[2.249, 5.291, 12.862], [4.267, 9.809, 8.941], [1.207, 0.808, 11.72], [9.125, 5.014, 17.154], [1.742, 2.356, 11.568], [1.011, 0.326, 6.894], [6.202, 9.382, 7.02], [3.713, 8.735, 15.145], [4.406, 6.244, 7.362], [1.91, 1.123, 5.792], [3.037, 5.492, 7.753], [6.726, 3.792, 5.333], [10.164, 8.204, 6.781], [2.002, 10.243, 10.731], [4.536, 10.012, 14.703], [1.469, 0.402, 13.241], [6.816, 5.426, 15.789], [7.624, 4.59, 7.751], [3.416, 1.566, 9.743], [6.863, 7.742, 11.622], [2.443, 5.604, 15.484], [10.17, 0.912, 11.222], [8.337, 10.475, 8.011], [10.288, 6.881, 9.322], [7.386, 8.302, 9.059], [1.907, 3.835, 9.475], [9.095, 4.245, 11.314], [5.408, 3.419, 7.614], [9.9, 5.67, 8.316], [9.724, 4.055, 15.858], [2.404, 6.383, 14.043], [10.489, 1.35, 7.599], [3.357, 1.663, 6.319], [2.789, 2.882, 10.447], [8.288, 2.269, 6.679], [0.952, 7.18, 13.949], [3.97, 3.757, 11.075], [7.701, 1.995, 11.637], [7.889, 8.408, 10.577], [9.252, 4.658, 5.829], [2.946, 2.609, 7.6], [0.332, 9.541, 6.168], [0.578, 9.795, 18.928], [2.288, 4.052, 7.928], [7.985, 3.82, 6.361], [8.599, 2.178, 9.315], [8.654, 1.077, 10.714], [4.647, 9.438, 7.4], [2.888, 0.075, 9.402], [0.233, 6.815, 6.146], [1.908, 10.267, 8.118], [6.268, 4.406, 8.604], [8.918, 1.454, 7.917], [4.84, 5.424, 5.996], [7.002, 0.188, 17.367], [10.433, 8.205, 8.395], [9.212, 7.439, 10.484], [6.642, 3.954, 10.085], [7.622, 9.087, 7.674], [0.819, 6.284, 10.431], [4.16, 0.255, 6.547], [5.475, 5.844, 8.571], [8.155, 8.705, 15.673], [4.175, 7.852, 7.153], [10.364, 5.351, 6.784], [8.543, 8.26, 6.621], [1.026, 4.237, 6.927], [7.611, 3.6, 11.351], [6.776, 4.198, 12.614], [4.233, 2.712, 5.403], [8.115, 10.037, 10.765], [5.255, 3.833, 6.018], [8.064, 1.071, 20.597], [6.663, 0.89, 24.607], [6.836, 2.691, 20.471], [6.666, 4.39, 24.617], [1.412, 0.888, 24.608], [0.385, 0.837, 21.05], [2.707, 9.63, 24.238], [6.146, 5.584, 18.6], [6.847, 6.02, 20.516], [9.433, 2.638, 22.848], [5.298, 2.719, 19.04], [10.489, 2.573, 19.17], [2.814, 4.376, 20.798], [9.104, 7.89, 24.66], [6.711, 6.136, 22.655], [3.014, 0.848, 14.451], [5.516, 4.474, 20.949], [6.708, 9.64, 22.65], [4.153, 4.433, 19.271], [8.489, 6.368, 19.312], [7.098, 9.839, 16.042], [3.313, 6.313, 19.134], [6.712, 2.646, 22.653], [8.623, 9.209, 19.756], [1.569, 2.691, 20.512], [1.46, 6.134, 22.655], [2.71, 2.634, 24.241], [6.664, 7.891, 24.608], [6.827, 9.764, 20.549], [3.213, 9.631, 18.827], [7.959, 9.636, 24.234], [4.18, 9.632, 22.848], [0.046, 0.888, 23.134], [7.96, 2.636, 24.238], [2.851, 1.02, 20.488], [7.96, 6.137, 24.24], [2.708, 6.132, 24.243], [0.045, 7.887, 23.134], [3.853, 7.884, 24.665], [2.502, 3.373, 16.434], [3.858, 4.382, 24.667], [2.64, 2.899, 14.52], [5.294, 7.884, 23.137], [8.093, 4.353, 20.828], [4.182, 6.134, 22.854], [9.617, 0.732, 19.377], [1.411, 7.884, 24.61], [0.048, 4.387, 23.138], [0.288, 7.833, 20.853], [1.924, 9.65, 20.555], [9.104, 0.884, 24.659], [9.431, 9.638, 22.842], [5.567, 0.868, 20.956], [3.852, 0.879, 24.661], [1.462, 2.644, 22.654], [7.843, 3.177, 18.666], [0.27, 4.378, 20.999], [2.808, 7.964, 21.015], [1.857, 6.247, 20.637], [5.299, 4.386, 23.142], [8.499, 2.984, 15.696], [2.87, 6.637, 17.213], [0.566, 3.49, 16.58], [4.184, 2.637, 22.854], [1.458, 9.635, 22.651], [9.108, 4.385, 24.661], [5.294, 0.884, 23.135], [6.078, 7.884, 20.878], [9.497, 4.392, 19.311], [1.415, 4.387, 24.616], [3.856, 4.69, 17.248], [9.432, 6.137, 22.851], [0.612, 5.935, 18.983], [2.7, 2.936, 18.707], [5.312, 3.212, 15.152], [8.498, 0.599, 17.75], [3.483, 7.605, 13.993], [1.058, 7.598, 16.981], [6.152, 10.022, 18.619], [4.114, 7.936, 16.505], [8.867, 6.522, 13.006], [6.664, 3.415, 16.651], [0.709, 8.441, 15.297], [6.822, 6.35, 13.331], [5.962, 1.366, 16.986], [4.062, 0.888, 18.595], [8.34, 7.78, 17.052], [2.226, 9.469, 15.353], [7.51, 6.159, 17.339], [9.613, 9.218, 15.29], [4.251, 1.573, 13.0], [0.026, 5.489, 12.359], [3.101, 1.413, 16.584], [10.019, 7.878, 18.768], [4.863, 5.588, 13.595], [10.086, 4.635, 14.395], [4.423, 3.587, 13.158], [7.293, 7.907, 14.602]]}, "structure_after_r2SCAN": {"cell_angstrom": [10.5, 10.5, 30.0], "elements": "O O Si O O Si O Si Si O O O Si O O O O O O O O O O Si O O O O O Si Si O Si Si O O O O Si O O O O Si Si O Si Si Si O O Si Si O Si O O O Si O O O Si O Si O O Si O O O Si O O Hf O O O Hf O Hf O O O O O O Hf O O Hf O O O O O Hf O Hf O Hf O Hf O Hf Hf O Hf Hf Hf O Hf O O Hf O O Hf O Hf O Hf O O O O O O O O Hf Hf O Hf O O O O Hf O Hf O O O O O O O O O O O O Pa Ga Pa O Pa O O Ga O O Pa O Pa O O Pa O", "tags": "10111001000001111011110001100110010111100010001010000010110100100001101012122121121112211211112112221122221222212121212211221221111211122221121211111111111111111111111111", "positions_angstrom": [[2.248, 5.608, 12.883], [4.267, 9.809, 8.941], [1.23, 0.891, 11.72], [9.29, 5.541, 17.095], [1.823, 2.412, 11.58], [1.011, 0.326, 6.894], [6.202, 9.382, 7.02], [3.626, 9.078, 15.204], [4.406, 6.244, 7.362], [1.91, 1.123, 5.792], [3.037, 5.492, 7.753], [6.726, 3.792, 5.333], [10.164, 8.204, 6.781], [2.0, 10.304, 10.735], [4.492, 10.343, 14.812], [1.49, 0.537, 13.256], [6.956, 5.813, 15.681], [7.624, 4.59, 7.751], [3.455, 1.584, 9.74], [6.862, 7.894, 11.608], [2.339, 6.02, 15.485], [10.195, 1.031, 11.239], [8.337, 10.475, 8.011], [10.288, 6.881, 9.322], [7.386, 8.302, 9.059], [1.911, 3.831, 9.469], [8.948, 4.535, 11.501], [5.408, 3.419, 7.614], [9.9, 5.67, 8.316], [9.821, 4.454, 15.875], [2.371, 6.748, 14.02], [10.489, 1.35, 7.599], [3.357, 1.663, 6.319], [2.839, 2.916, 10.429], [8.288, 2.269, 6.679], [0.925, 7.538, 13.812], [3.984, 3.846, 11.058], [7.774, 2.132, 11.682], [7.916, 8.504, 10.56], [9.252, 4.658, 5.829], [2.946, 2.609, 7.6], [0.332, 9.541, 6.168], [0.633, 10.421, 18.819], [2.288, 4.052, 7.928], [7.985, 3.82, 6.361], [8.599, 2.178, 9.315], [8.676, 1.181, 10.728], [4.647, 9.438, 7.4], [2.898, 0.097, 9.397], [0.233, 6.815, 6.146], [1.908, 10.267, 8.118], [6.268, 4.406, 8.604], [8.918, 1.454, 7.917], [4.84, 5.424, 5.996], [7.119, 0.646, 17.234], [10.433, 8.205, 8.395], [9.23, 7.476, 10.517], [6.653, 3.989, 10.1], [7.622, 9.087, 7.674], [0.828, 6.322, 10.436], [4.16, 0.255, 6.547], [5.475, 5.844, 8.571], [8.042, 9.122, 15.454], [4.175, 7.852, 7.153], [10.364, 5.351, 6.784], [8.543, 8.26, 6.621], [1.026, 4.237, 6.927], [7.532, 3.725, 11.444], [6.613, 4.307, 12.67], [4.233, 2.712, 5.403], [8.153, 10.126, 10.752], [5.255, 3.833, 6.018], [8.182, 1.649, 20.552], [6.802, 1.521, 24.509], [6.978, 3.291, 20.366], [6.806, 5.02, 24.519], [1.551, 1.519, 24.51], [0.482, 1.448, 20.953], [2.847, 10.261, 24.141], [6.397, 6.057, 18.466], [7.004, 6.626, 20.405], [9.572, 3.268, 22.75], [5.504, 3.367, 18.858], [10.679, 3.183, 19.098], [2.944, 4.966, 20.732], [9.244, 8.52, 24.562], [6.85, 6.767, 22.558], [2.989, 1.179, 14.484], [5.66, 5.097, 20.848], [6.847, 10.27, 22.552], [4.265, 5.029, 19.218], [8.705, 6.958, 19.262], [7.144, 10.378, 15.854], [3.53, 6.915, 19.113], [6.852, 3.277, 22.556], [8.736, 9.789, 19.711], [1.723, 3.277, 20.443], [1.599, 6.765, 22.558], [2.849, 3.264, 24.143], [6.803, 8.522, 24.511], [6.954, 10.352, 20.446], [3.319, 10.246, 18.799], [8.099, 10.267, 24.136], [4.319, 10.263, 22.75], [0.185, 1.518, 23.036], [8.1, 3.266, 24.14], [2.972, 1.597, 20.47], [8.1, 6.767, 24.143], [2.848, 6.762, 24.145], [0.184, 8.517, 23.037], [3.992, 8.514, 24.568], [2.644, 3.802, 16.368], [3.997, 5.013, 24.57], [2.55, 3.23, 14.47], [5.433, 8.515, 23.04], [8.219, 4.956, 20.749], [4.322, 6.765, 22.757], [9.7, 1.404, 19.272], [1.551, 8.514, 24.513], [0.188, 5.018, 23.04], [0.47, 8.466, 20.713], [2.002, 10.248, 20.462], [9.244, 1.515, 24.561], [9.571, 10.269, 22.744], [5.674, 1.491, 20.791], [3.992, 1.509, 24.563], [1.602, 3.274, 22.556], [8.104, 3.602, 18.658], [0.407, 5.03, 20.88], [2.973, 8.614, 20.962], [2.045, 6.904, 20.561], [5.438, 5.017, 23.044], [8.521, 3.451, 15.805], [2.608, 7.018, 17.284], [0.68, 3.889, 16.559], [4.324, 3.267, 22.756], [1.598, 10.265, 22.554], [9.247, 5.016, 24.564], [5.433, 1.515, 23.038], [6.223, 8.477, 20.792], [9.621, 4.966, 19.247], [1.555, 5.017, 24.518], [3.784, 5.267, 17.26], [9.572, 6.767, 22.754], [0.936, 6.627, 18.8], [2.904, 3.417, 18.681], [5.025, 3.804, 15.383], [8.628, 0.988, 17.638], [3.434, 7.977, 14.015], [0.831, 8.158, 16.812], [6.267, 10.534, 18.513], [3.9, 8.278, 16.575], [8.856, 6.856, 13.155], [6.632, 3.908, 16.635], [0.61, 8.897, 15.052], [6.816, 6.6, 13.332], [6.097, 1.869, 16.907], [4.21, 1.47, 18.592], [8.334, 8.323, 16.916], [2.149, 9.85, 15.353], [7.673, 6.646, 17.183], [9.46, 9.523, 14.855], [4.296, 1.94, 13.153], [-0.04, 5.813, 12.377], [3.189, 1.838, 16.597], [10.093, 8.529, 18.626], [4.866, 5.979, 13.492], [10.16, 4.947, 14.375], [4.282, 3.95, 13.156], [7.026, 8.253, 14.592]]}, "run_times": ["melt and quench of 2 cells with the learned potential PET-MAD, 64 runs (170 atoms): 2,707 to 6,638 s each on 4 vCPUs (AMD EPYC, Intel Xeon).", "r²SCAN relaxation, 128 runs (170 atoms): 291 to 1,567 s each on 16 vCPUs (AMD EPYC, Intel Xeon).", "HSE06 single point, 4 runs (170 atoms): 476 to 1,054 s each on 16 vCPUs (AMD EPYC, Intel Xeon)."]}